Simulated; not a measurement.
{"formula": "Rb2KLuCl6", "space_group": "Fm-3m", "property": "effective masses", "method": {"name": "r²SCAN+rVV10 without spin–orbit coupling or phonons, as the bare bands' conductivity masses, averaged over each edge's carriers at 300 K", "program": "The DFT code and BoltzTraP2 26.3.1", "known_error": "In our tests against HSE06 with spin–orbit coupling, r²SCAN's mean masses were 8% off for the electrons of 12 semiconductors and 13% off for the holes of nine, which were mostly too light."}, "notes": ["The distance to the next band is the least at one k-point, among the states within 0.1 eV of the edge.", "Spin–orbit coupling splits a degenerate valence top, and in our tests on nine cubic crystals made the holes' density-of-states mass 1.8 times lighter.", "The remaining notes are on the crystal's structure and ground state.", "The gap of a halide in r²SCAN+rVV10 is typically 25 to 35% too narrow, by our tests."], "structure": {"cell": {"a": 10.907}, "sites": [["Rb", "8c", 0.25, 0.25, 0.25], ["K", "4a", 0, 0, 0], ["Lu", "4b", 0.5, 0.5, 0.5], ["Cl", "24e", 0.2656, 0, 0]], "relaxed_in": "r²SCAN+rVV10", "starting_structure": "a calculated one from the Materials Project"}, "values": {"electron_mass_mₑ": 0.46, "electron_density_of_states_mass_mₑ": 0.45, "effective_density_of_conduction_states_at_300_K_per_cm3": 7.6e+18, "conduction_bottom_at": "Γ", "distance_to_the_next_conduction_band_eV": 0.47, "hole_mass_mₑ": 3.0, "hole_density_of_states_mass_mₑ": 11, "effective_density_of_valence_states_at_300_K_per_cm3": 8.6e+20, "valence_top_at": "Γ", "distance_to_the_next_valence_band_eV": 0.0}, "ground_state": {"method": "r²SCAN+rVV10", "program": "dft", "energy_above_hull_meV_per_atom": 48, "magnetic_order": "none"}, "notes_on_the_results": {"notes": ["Three bands meet at the valence top, to within 5 meV."]}, "run_times": {"this_property": ["r²SCAN+rVV10 single point with band energies, 3 runs (10 atoms, 3×3×3 k-mesh): from 5 s (bands at 3 k-points) to 13 s (bands at 16 k-points) on 4 vCPUs (Intel Xeon), summing to 26 s.", "r²SCAN+rVV10 single point with band energies, 4 runs (10 atoms, 3×3×3 k-mesh): from 6 s (bands at 73 k-points) to 14 s (bands at 320 k-points) on 16 vCPUs, summing to 41 s.", "BoltzTraP2, band interpolation and Boltzmann transport (10 atoms, 8 bands, 148 irreducible k-points): 10 s on 4 vCPUs (AMD EPYC).", "Together these used 13 vCPU-minutes."]}}